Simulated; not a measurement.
{"formula": "HfTi3Ta", "space_group": "P-1", "property": "relaxed structure and formation energy", "method": {"name": "r²SCAN", "program": "dft", "known_error": "On alloys and other crystals with few anions or none in our tests, it missed measured formation enthalpies by 0.05 eV per atom and volumes by 1.5% on average. Its competing phases and elements may have used any of our builds. Put on one zero, their energies agreed within 0.13 meV per atom in nine of ten, but about one magnetic run in fifty ended in another state."}, "notes": ["DFT took every step of the relaxation. No distortion of lower symmetry was looked for, except any that an order of spins or orbitals brings, so the crystal may be unstable against one.", "The values with spin–orbit coupling rest on a further run, with no atom moved. All the others leave it out.", "The hull is built from a list of measured and predicted phases of these elements, in the same method. Most of those were relaxed by a learned potential and then loosely by DFT, which in a few left the potential's cell as it was.", "In our tests the cohesive energies of 22 transition metals missed by 0.4 eV per atom on average, and a compound carries its elements' errors in proportion.", "The states at the Fermi level are averaged over about 0.1 eV.", "A label such as Ti1 counts that element's sites, in the structure's order.", "The formation energy is relative to hcp Hf, ω-Ti (lower in r²SCAN than its usual form) and bcc Ta.", "Our list of phases has no other structure of this formula, so none was compared."], "caution": "Some of these results are doubtful; see the notes after them.", "values": {"formation_energy_eV_per_atom": 0.076, "energy_above_hull_meV_per_atom": 88, "cohesive_energy_eV_per_atom": 5.6, "band_gap_eV": 0.0, "states_at_fermi_level_per_eV_per_atom": 1.01, "unenhanced_sommerfeld_coefficient_mJ_per_K2_per_mol_of_atoms": 2.37, "density_g_per_cm3": 8.99, "volume_Å3_per_atom": 18.58, "magnetic_order": "none", "formation_energy_with_spin_orbit_eV_per_atom": 0.071, "band_gap_with_spin_orbit_eV": 0.0, "states_at_fermi_level_with_spin_orbit_per_eV_per_atom": 1.0, "dimensions_of_bonding": 3, "is_polar": false, "nearest_neighbours_Å": {"Ta–Ta": 2.71, "Ti–Ti": 2.74, "Hf–Ti": 2.89}, "neighbours": {"Hf": "9 Ti at 2.89 to 3.06 Å, 3 Ta (1 at 3.27, 1 at 3.30 and 1 at 3.32 Å) and 1 Hf at 3.55 Å", "Ti1": "3 Ti (1 at 2.74, 1 at 2.76 and 1 at 2.91 Å), 4 Ta (1 at 2.84, 2 at 2.85 and 1 at 2.89 Å) and 3 Hf (1 at 2.95, 1 at 2.99 and 1 at 3.06 Å)", "Ti2": "6 Ti (5 at 2.76 to 2.91 and 1 at 3.38 Å), 3 Hf (1 at 2.92, 1 at 2.93 and 1 at 3.06 Å) and 1 Ta at 2.98 Å", "Ti3": "5 Ti at 2.74 to 2.91 Å, 2 Ta at 2.82 and 3.04 Å and 3 Hf (1 at 2.89, 1 at 2.92 and 1 at 2.97 Å)", "Ta": "2 Ta at 2.71 and 2.79 Å, 7 Ti at 2.82 to 3.04 Å and 3 Hf (1 at 3.27, 1 at 3.30 and 1 at 3.32 Å)"}, "lowest_mixture_of_other_formulas": [{"formula": "HfTi2", "space_group": "P6/mmm", "share_of_atoms": 0.6, "formation_energy_eV_per_atom": -0.017, "structure_is_from": "OQMD"}, {"formula": "Ta", "space_group": "P-42_1m", "share_of_atoms": 0.2, "formation_energy_eV_per_atom": -0.01, "lies_below_the_elements_reference": true, "structure_is_from": "the Materials Project"}, {"formula": "Ti", "share_of_atoms": 0.2}], "energy_above_that_mixture_meV_per_atom": 88}, "structure": {"cell": {"a": 5.311, "b": 5.461, "c": 7.8, "alpha": 108.33, "beta": 90.14, "gamma": 118.39}, "sites": [["Hf", "2i", 0.1271, 0.4632, 0.2882], ["Ti", "2i", 0.0323, 0.8546, 0.1195], ["Ti", "2i", 0.2496, 0.2831, 0.5992], ["Ti", "2i", 0.4487, 0.9029, 0.6528], ["Ta", "2i", 0.4677, 0.7234, 0.9822]], "relaxed_in": "r²SCAN", "before_relaxation": {"source": "a calculated one from the Alexandria database", "space_group": "P-1", "cell": {"a": 5.32, "b": 5.48, "c": 7.804, "alpha": 108.36, "beta": 90.16, "gamma": 118.46}, "sites": [["Hf", "2i", 0.1283, 0.4626, 0.2864], ["Ti", "2i", 0.0329, 0.8545, 0.1199], ["Ti", "2i", 0.2495, 0.2839, 0.5991], ["Ti", "2i", 0.4464, 0.9029, 0.6519], ["Ta", "2i", 0.468, 0.7232, 0.9811]]}}, "notes_on_the_results": {"notes": ["Started from a learned potential's guess instead, DFT relaxes the crystal into another form, which isn't clearly lower.", "No lower state came from starting with parallel or opposed spins."]}, "run_times": {"relaxation_and_ground_state": ["The learned potential PET-MAD, first guess at the structure, which DFT may not use (10 atoms): 15 s on 4 vCPUs (AMD EPYC).", "r²SCAN single point, 2 runs (10 atoms, 60 k-points, spin-polarised): 97 s to 1.8 min each on 4 vCPUs (Intel Xeon).", "r²SCAN single point, 41 runs: from 7 s (10 atoms, 280 k-points, light settings) to 75 s (20 atoms, 140 k-points, spin-polarised, light settings) on 16 vCPUs, summing to 27 min.", "r²SCAN relaxation, 3 runs (10 atoms): from 18 s (90 k-points, 3 steps) to 46 s (224 k-points, 6 steps) on 16 vCPUs (Intel Xeon), summing to 1.8 min.", "r²SCAN single point with band energies (10 atoms, 280 k-points, bands at 658 k-points): 49 s on 16 vCPUs (Intel Xeon).", "r²SCAN single point with density of states (10 atoms, 108 k-points, 864-point k-mesh for the density of states): 29 s on 16 vCPUs (Intel Xeon).", "r²SCAN+SOC single point with density of states (10 atoms, 108 k-points, 864-point k-mesh for the density of states): 75 s on 16 vCPUs (Intel Xeon).", "Together these used 8.5 vCPU-hours."]}}